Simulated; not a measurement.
{"formula": "V5Ge3B", "space_group": "P6_3/mcm", "property": "magnetic ground state among collinear orders", "method": {"name": "r²SCAN", "program": "dft", "known_error": "On metals of V to Ni other than oxides and halides in our tests, it told rightly whether a magnet has a net moment or is an antiferromagnet in 82 of 96, made strong magnets' net moments 14% too large on average, and gave moments to 13 of 22 that have no magnetic order. Its competing phases and elements may have used any of our builds. Put on one zero, their energies agreed within 0.13 meV per atom in nine of ten, but about one magnetic run in fifty ended in another state."}, "notes": ["The moments are spins alone, and a site's is that within a sphere whose radius is about 0.4 of its atom's shortest bond.", "A label such as V1 counts that element's sites, in the structure's order.", "Plain r²SCAN's moments in the antiferromagnetic metals that we tested were about right where the measured ones are large, but 1 to 2 μB too high where those are about 2 μB or less. Plain r²SCAN also gives moments, small or large, to many metals that have no magnetic order."], "caution": "Some of these results are doubtful; see the notes after them.", "structure": {"cell": {"a": 7.344, "c": 4.902}, "sites": [["V", "4d", "1/3", "2/3", 0], ["V", "6g", 0.2416, 0, 0.25], ["Ge", "6g", 0.5997, 0, 0.25], ["B", "2b", 0, 0, 0]], "relaxed_in": "r²SCAN", "starting_structure": "a calculated one from the Materials Project"}, "values": {"magnetic_order": "antiferromagnetic", "kind_of_order_is_decided_in_this_method": true, "net_moment_μB_per_formula_unit": 0.0, "site_moments_μB": {"V1": [0.69, -0.69], "V2": [0.62, -0.62]}, "list_of_orders": [{"order": "the ground state's order (spins opposed in all of the V1–V1 pairs at 2.45 Å, all of the V2–V2 pairs at 3.03 Å and none at 3.08 Å)", "energy_meV_per_magnetic_atom": -2.2}, {"order": "spins opposed in all of the V2–V2 pairs at 3.03 Å and none at 3.08 Å (0.4 μB on only 3/5 of the V)", "energy_meV_per_magnetic_atom": -1.5}, {"order": "spins opposed in all of the V1–V1 pairs at 2.45 Å (0.4 μB on only 2/5 of the V)", "energy_meV_per_magnetic_atom": -0.3}, {"order": "no moments", "energy_meV_per_magnetic_atom": 0}]}, "ground_state": {"method": "r²SCAN", "program": "dft", "energy_above_hull_meV_per_atom": 9}, "notes_on_the_results": {"notes": ["By their coarse meshes of k-points, the list's energies can be several meV off.", "Spins are opposed in all of the V1–V1 pairs at 2.45 Å and in all of the V2–V2 pairs at 3.03 Å. The spins form (001) layers 1.2 Å apart, two up and two down. DFT often gives a metal weak moments that the real one lacks, so this one's may not be real.", "This is the lowest state found from 52 collinear starts. The list's distances and energies, per V, are from rougher runs with fewer k-points, on the structure relaxed from parallel spins. With the two compared states relaxed and with the full k-points, this state lies 4.0 meV per V below the state without moments."]}}